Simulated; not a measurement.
{"material": "amorphous Si₆₃Al₁₅Sr₁₂Li₁₀ oxide", "nominal_atomic_percent": {"Al": 5.65, "Li": 3.77, "O": 62.34, "Si": 23.73, "Sr": 4.52}, "how_its_cells_were_made": "The learned potential PET-MAD-S 1.6 cooled 6 melts of about 101 atoms (starting temperature 4200 to 4500 K) at 120 K/ps, with its pressure corrected to DFT's, to 45% of their starting temperature, and then to 300 K in a few ps. VASP, in r²SCAN+rVV10 without spin, then relaxed each glass's atoms and volume at 0 K. Springs kept the hot anions from pairing. So fast a quench leaves more disorder than a real glass has, and the composition may really crystallise or unmix.", "cell": "Number 4 of 6. One cell's values scatter about the glass's.", "atoms_in_the_cell": {"Al": 6, "Li": 4, "O": 63, "Si": 24, "Sr": 4}, "structure": {"method": "A learned potential's quench, last relaxed in r²SCAN+rVV10 by our DFT code.", "cubic_cell_side_angstrom": 11.332, "positions_angstrom": {"Al": [[4.31, 6.23, 10.3], [10.26, 3.87, 5.0], [5.62, 9.36, 3.15], [1.93, 0.85, 2.01], [4.62, 0.23, 8.22], [4.42, 10.52, 1.19]], "Li": [[2.21, 9.03, 1.99], [1.98, 6.17, 1.66], [2.3, 11.27, 10.87], [4.19, 2.2, 0.71]], "O": [[3.33, 5.1, 6.22], [3.42, 2.96, 7.77], [5.88, 5.64, 10.12], [7.32, 3.55, 9.37], [8.71, 3.96, 4.28], [0.45, 0.11, 5.27], [9.63, 0.83, 1.22], [9.24, 0.16, 5.86], [10.28, 5.32, 0.09], [7.68, 1.5, 2.84], [8.19, 6.38, 5.06], [6.28, 8.31, 9.79], [0.72, 4.05, 1.41], [7.94, 1.16, 10.18], [10.56, 2.43, 5.99], [3.08, 0.62, 9.03], [1.53, 8.82, 8.8], [10.71, 7.15, 4.67], [9.55, 7.71, 2.32], [4.59, 9.81, 8.39], [6.71, 11.16, 6.53], [3.37, 5.24, 8.99], [2.01, 2.34, 2.93], [3.37, 0.55, 1.08], [8.12, 1.78, 7.66], [9.51, 3.32, 1.86], [3.18, 5.41, 0.08], [7.02, 8.39, 2.98], [5.83, 11.02, 2.26], [9.47, 7.52, 7.04], [1.72, 9.15, 5.17], [8.57, 10.67, 8.34], [8.11, 9.97, 10.88], [10.26, 5.14, 6.26], [0.87, 0.89, 0.6], [2.08, 9.47, 0.11], [5.54, 4.61, 7.72], [10.17, 1.45, 3.66], [0.33, 4.17, 4.04], [2.84, 2.92, 10.29], [0.97, 2.05, 8.44], [4.94, 10.24, 10.91], [10.86, 9.54, 3.65], [5.26, 9.85, 4.77], [0.96, 7.14, 10.77], [7.88, 5.81, 8.31], [4.2, 0.31, 6.51], [4.2, 9.07, 2.15], [7.74, 5.83, 2.58], [10.31, 0.11, 10.17], [2.57, 4.95, 3.05], [3.72, 7.9, 10.11], [0.96, 4.71, 9.91], [10.44, 6.05, 8.95], [6.14, 4.75, 4.44], [5.72, 1.41, 8.82], [0.95, 7.52, 2.63], [5.25, 2.36, 2.17], [5.64, 1.14, 4.45], [1.73, 10.78, 3.02], [8.85, 7.92, 9.61], [10.56, 2.7, 10.92], [7.62, 7.55, 0.59]], "Si": [[4.89, 9.13, 9.8], [7.96, 7.38, 2.18], [9.18, 1.81, 2.43], [9.63, 6.55, 5.73], [5.42, 11.24, 5.51], [0.91, 10.17, 4.26], [8.17, 0.25, 7.04], [10.85, 7.97, 3.22], [7.61, 5.15, 4.09], [8.74, 11.09, 9.91], [9.1, 6.86, 8.46], [1.41, 3.85, 2.91], [11.3, 5.95, 10.32], [7.69, 8.43, 10.61], [2.51, 4.5, 10.26], [6.63, 4.94, 8.88], [6.09, 1.21, 2.85], [10.44, 1.03, 5.2], [3.92, 4.49, 7.54], [1.9, 8.44, 10.27], [7.18, 1.98, 9.02], [2.49, 2.12, 8.83], [10.72, 1.1, 0.06], [10.56, 3.86, 0.77]], "Sr": [[10.39, 3.36, 8.27], [4.31, 3.52, 4.19], [1.93, 10.44, 7.2], [1.92, 6.6, 4.87]]}}, "density": {"method": "The volume that VASP's r²SCAN+rVV10 gave after the learned potential's quench.", "known_error": "It was 4% from the measured density (root mean square) in 45 oxide glasses and dense films.", "g_per_cm3": 2.54}, "thermal_conductivity": {"method": "Calculated by the harmonic theory of Allen and Feldman, in r²SCAN+rVV10 without spin, by our plane-wave PAW DFT code. That relaxed the cell's atoms again at its volume, to 0.003 eV/Å, and found its force constants by perturbation theory, at 500 eV and Γ. They were interpolated to 4×4×4 wavevectors, with the long-ranged forces of the Born charges. A mode's diffusivity sums its couplings to the others by the heat flux, and we gave that sum's delta function a Gaussian's standard deviation of 1.4 meV, which is four spacings of the lower half of the modes. The modes have Bose–Einstein statistics, and the structure is frozen at every temperature. Anharmonicity, the long free paths of sound waves, any electrons' heat and a film's interfaces are left out.", "known_error": "It usually reads low, and it failed its check on films. For about 55 bulk oxide glasses at room temperature, it gave a median 0.8 of the measured value, and 0.65 to 1.1 for eight in ten. About a quarter of those were measured as diffusivities, which we multiplied by our own heat capacities. For 19 oxide and nitride films the median was 0.8 too, but that range was 0.5 to 1.6, and it predicted the changes between one laboratory's films no better than assuming none. In–Zn and In–Ga–Zn oxides read 0.45 to 0.75, and no oxide of Hf or Zr could be checked. Other temperatures are nearly unchecked, and the cold values can be much lower still, as Si₃N₄'s was at 100 K.", "at_300_k_w_per_m_k": 0.74, "along_x_y_and_z_at_300_k_w_per_m_k": [0.762, 0.777, 0.68], "by_temperature_w_per_m_k": {"100 K": 0.379, "150 K": 0.519, "200 K": 0.616, "250 K": 0.687, "300 K": 0.74, "400 K": 0.813, "500 K": 0.859, "600 K": 0.889}}, "dielectric_response": {"method": "Perturbation theory in r²SCAN+rVV10 by our DFT code, on a shifted 2×2×2 mesh, with the ions' part from the harmonic modes at Γ. One soft mode can dominate that part in a cell.", "known_error": "These weren't themselves checked against measurements. In 356 oxide cells both constants were a median 2% above those of a method in VASP, whose static constant erred by about 25% against measured oxides. That one was 1.6 to 1.8 times too high for five of nine films with much La or Zr, and only 0.4 to 0.6 of the four highest measured constants, those of Nb₂O₅, SrTa₂O₆, LaLuO₃ and a bismuth borate.", "electronic_dielectric_constant": 2.3, "static_dielectric_constant": 5.36, "mean_born_charges_e": {"Al": 2.58, "Li": 1.05, "O": -1.65, "Si": 3.1, "Sr": 2.41}}, "run_times": ["r²SCAN+rVV10 relaxation, perturbation theory with a field and Allen–Feldman sums in our DFT code (101 atoms): 416 s on 16 vCPUs (AMD EPYC)."]}